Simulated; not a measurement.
{"material": "monolayer WS₂ on Rh(100)", "family": "contacts to monolayer semiconductors", "design": {"channel": "WS2", "contact": "Rh", "face": "(100)"}, "system": "monolayer WS₂ on Rh(100)", "channel": "WS₂", "contact": "Rh", "contact_structure": "fcc", "contact_face": "(100)", "method": "One unstrained sheet on a slab of the contact, relaxed in r²SCAN+rVV10 by our DFT code, with 0.1 eV of Gaussian smearing, from a structure that the learned potential PET-MAD had chosen and relaxed. The free sheet's HSE06 band edges, with spin–orbit shifts from r²SCAN in VASP, are placed by the electrostatic potential at the sheet's innermost atoms. The values are the cells' weighted mean.", "check_against_measurements": {"summary": "Against published spectra of 18 monolayers on clean conductors (such as those of Bruix et al.), hole barriers were 0.20 eV off (root mean square, and 0.64 at worst), and the change from one channel to another 0.13 eV off, while three monolayer transistors' electron barriers (Xing et al. and Liu et al.) were 0.16 to 0.63 eV under the calculated ones. The change from one contact to another is much less sure: in those spectra it was 0.23 eV off, no better than predicting no change (0.20), and in devices, mostly of thicker flakes that were calculated as one sheet, it was 0.34 eV off against 0.42, a gain that rests on one laboratory's series, with only 5 of 14 large calculated changes measured at half their size or more. One more measured contact gave no result, as its relaxation didn't settle. A later comparison, with one spectrum each of MoSSe, WSSe, PtTe₂, phosphorene, arsenene and PbI₂ (such as that of Sakano et al.), was worse: their hole barriers were 0.38 eV off (0.73 for phosphorene), and a change of channel 0.41 eV, against 0.73 for predicting none. Beyond those, only the dichalcogenides of Mo and W, PtSe₂, InSe and GaSe were compared. The other properties, the metallic compounds and most of the other contacts weren't.", "properties": {"electron barrier": {"bar": "missed, with an error of 0.23 eV in a change of contact in spectra, against 0.20 for predicting no change, though it met the bar in devices and, over all the spectra, for a change of channel", "least_change_taken_as_resolved": "0.45 eV"}, "hole barrier": {"bar": "missed, with an error of 0.23 eV in a change of contact in spectra, against 0.20 for predicting no change, though it met the bar in devices and, over all the spectra, for a change of channel", "least_change_taken_as_resolved": "0.45 eV"}}, "failed": {"a barrier's change between two contacts, against spectra": "an error in a change of 0.23 eV, against a bar of 0.40 and 0.20 for predicting no change, though it beat that against devices"}}, "limits": "This is an ideal, clean and static contact to an undoped sheet, unlike a metal that is evaporated straight onto one. The free sheet's edges are moved rigidly, which leaves out the contact's screening of the gap and the mixing of their states. Barriers read from transistors can be far lower. Only pure Fe, Co and Ni have spin, and no charge density wave is looked for, though a contact's free top layer can relax into one. The sheet can shift one thin slab's work function by up to about 0.3 eV.", "caution": "Some of these results are doubtful; see the notes after them.", "definitions": "The electron barrier is the sheet's conduction edge less the Fermi level, and the hole barrier the Fermi level less its valence edge. The spacing is between the two facing planes of atoms. The work of separation parts the two without letting either relax.", "free_sheet": {"structure": "2H", "lattice_A": [3.17, 3.17], "ionisation_energy_eV": 5.89, "electron_affinity_eV": 3.823}, "values": {"electron_barrier_eV": 0.969, "hole_barrier_eV": 1.097, "work_function_of_slab_underside_eV": 5.203, "vacuum_level_change_on_adding_sheet_eV": -0.458, "rigid_work_of_separation_J_per_m2": 1.69, "spacing_between_outer_planes_A": 2.208}, "cells": [{"contact_thickness": "5 planes", "contact_strains": [0.0249, -0.0137], "area_A2": 43.5, "weight": 0.5, "values": {"electron_barrier_eV": 0.979, "hole_barrier_eV": 1.088, "work_function_of_slab_underside_eV": 5.209, "vacuum_level_change_on_adding_sheet_eV": -0.458, "rigid_work_of_separation_J_per_m2": 1.691, "spacing_between_outer_planes_A": 2.204}, "largest_force_eV_per_A": 0.011, "structure_from_learned_potential": {"cell_A": [[0.0, 5.49, 0.0], [-7.924, -2.745, 0.0], [0.0, 0.0, 26.82]], "symbols": ["W", "S", "S", "W", "S", "S", "W", "S", "S", "W", "S", "S", "W", "S", "S", "Rh", "Rh", "Rh", "Rh", "Rh", "Rh", "Rh", "Rh", "Rh", "Rh", "Rh", "Rh", "Rh", "Rh", "Rh", "Rh", "Rh", "Rh", "Rh", "Rh", "Rh", "Rh", "Rh", "Rh", "Rh", "Rh", "Rh", "Rh", "Rh", "Rh"], "positions_A": [[-9.688, 0.958, 18.26], [-9.684, 2.789, 19.817], [-9.715, 2.765, 16.671], [-6.52, 0.962, 18.256], [-6.52, 2.791, 19.811], [-6.512, 2.753, 16.641], [-8.104, 3.692, 18.241], [-8.102, 5.521, 19.815], [-8.098, 5.529, 16.704], [-3.352, 0.955, 18.259], [-3.352, 2.787, 19.82], [-3.325, 2.771, 16.685], [-4.935, 3.693, 18.247], [-4.936, 5.524, 19.817], [-4.948, 5.526, 16.702], [0.005, 0.002, 14.447], [-2.621, -0.005, 14.467], [-5.272, 0.0, 14.465], [-0.005, 2.748, 14.464], [-2.661, 2.741, 14.469], [-5.301, 2.744, 14.461], [-6.603, 1.372, 12.604], [-1.321, 4.117, 12.604], [-3.962, 4.117, 12.604], [-6.603, -1.372, 12.604], [-1.321, 1.372, 12.604], [-3.962, 1.372, 12.604], [-5.283, 0.0, 10.708], [-7.924, 0.0, 10.708], [-2.641, 2.745, 10.708], [-5.283, 2.745, 10.708], [-7.924, 2.745, 10.708], [-2.641, 0.0, 10.708], [-3.962, -1.372, 8.803], [-6.603, -1.372, 8.803], [-1.321, 1.372, 8.803], [-3.962, 1.372, 8.803], [-6.603, 1.372, 8.803], [-1.321, 4.117, 8.803], [-2.641, 2.745, 7.0], [-5.283, 2.745, 7.0], [0.0, 0.0, 7.0], [-2.641, 0.0, 7.0], [-5.283, 0.0, 7.0], [0.0, 2.745, 7.0]]}, "structure_after_dft": {"cell_A": [[0.0, 5.49, 0.0], [-7.924, -2.745, 0.0], [0.0, 0.0, 26.82]], "symbols": ["W", "S", "S", "W", "S", "S", "W", "S", "S", "W", "S", "S", "W", "S", "S", "Rh", "Rh", "Rh", "Rh", "Rh", "Rh", "Rh", "Rh", "Rh", "Rh", "Rh", "Rh", "Rh", "Rh", "Rh", "Rh", "Rh", "Rh", "Rh", "Rh", "Rh", "Rh", "Rh", "Rh", "Rh", "Rh", "Rh", "Rh", "Rh", "Rh"], "positions_A": [[-9.69, 0.985, 18.258], [-9.689, 2.816, 19.81], [-9.717, 2.788, 16.652], [-6.521, 0.99, 18.257], [-6.522, 2.819, 19.802], [-6.516, 2.776, 16.614], [-8.108, 3.716, 18.237], [-8.104, 5.545, 19.808], [-8.099, 5.554, 16.698], [-3.353, 0.981, 18.255], [-3.353, 2.812, 19.812], [-3.324, 2.794, 16.668], [-4.934, 3.718, 18.24], [-4.938, 5.547, 19.809], [-4.95, 5.551, 16.692], [0.012, -0.018, 14.448], [-2.622, -0.016, 14.454], [-5.278, -0.016, 14.475], [-0.001, 2.731, 14.479], [-2.656, 2.731, 14.461], [-5.301, 2.729, 14.448], [-6.603, 1.372, 12.604], [-1.321, 4.117, 12.604], [-3.962, 4.117, 12.604], [-6.603, -1.372, 12.604], [-1.321, 1.372, 12.604], [-3.962, 1.372, 12.604], [-5.283, 0.0, 10.713], [-7.924, 0.0, 10.713], [-2.641, 2.745, 10.713], [-5.283, 2.745, 10.713], [-7.924, 2.745, 10.713], [-2.641, 0.0, 10.713], [-3.962, -1.372, 8.808], [-6.603, -1.372, 8.808], [-1.321, 1.372, 8.808], [-3.962, 1.372, 8.808], [-6.603, 1.372, 8.808], [-1.321, 4.117, 8.808], [-2.641, 2.745, 7.003], [-5.283, 2.745, 7.003], [0.0, 0.0, 7.003], [-2.641, 0.0, 7.003], [-5.283, 0.0, 7.003], [0.0, 2.745, 7.003]]}}, {"contact_thickness": "6 planes", "contact_strains": [0.0249, -0.0137], "area_A2": 43.5, "weight": 0.5, "values": {"electron_barrier_eV": 0.959, "hole_barrier_eV": 1.107, "work_function_of_slab_underside_eV": 5.196, "vacuum_level_change_on_adding_sheet_eV": -0.457, "rigid_work_of_separation_J_per_m2": 1.688, "spacing_between_outer_planes_A": 2.211}, "largest_force_eV_per_A": 0.009, "structure_from_learned_potential": {"cell_A": [[0.0, 5.49, 0.0], [-7.924, -2.745, 0.0], [0.0, 0.0, 28.717]], "symbols": ["W", "S", "S", "W", "S", "S", "W", "S", "S", "W", "S", "S", "W", "S", "S", "Rh", "Rh", "Rh", "Rh", "Rh", "Rh", "Rh", "Rh", "Rh", "Rh", "Rh", "Rh", "Rh", "Rh", "Rh", "Rh", "Rh", "Rh", "Rh", "Rh", "Rh", "Rh", "Rh", "Rh", "Rh", "Rh", "Rh", "Rh", "Rh", "Rh", "Rh", "Rh", "Rh", "Rh", "Rh", "Rh"], "positions_A": [[-9.687, 0.959, 20.157], [-9.684, 2.791, 21.714], [-9.714, 2.766, 18.569], [-6.519, 0.963, 20.154], [-6.52, 2.792, 21.708], [-6.511, 2.755, 18.538], [-8.104, 3.693, 20.139], [-8.101, 5.523, 21.712], [-8.097, 5.53, 18.601], [-3.351, 0.957, 20.156], [-3.351, 2.788, 21.717], [-3.324, 2.772, 18.582], [-4.934, 3.695, 20.144], [-4.935, 5.525, 21.715], [-4.947, 5.527, 18.599], [0.005, 0.002, 16.344], [-2.621, -0.004, 16.363], [-5.272, 0.0, 16.361], [-0.006, 2.748, 16.36], [-2.662, 2.742, 16.365], [-5.301, 2.744, 16.357], [-6.603, 1.372, 14.5], [-1.321, 4.117, 14.5], [-3.962, 4.117, 14.5], [-6.603, -1.372, 14.5], [-1.321, 1.372, 14.5], [-3.962, 1.372, 14.5], [-5.283, 0.0, 12.609], [-7.924, 0.0, 12.609], [-2.641, 2.745, 12.609], [-5.283, 2.745, 12.609], [-7.924, 2.745, 12.609], [-2.641, 0.0, 12.609], [-3.962, -1.372, 10.702], [-6.603, -1.372, 10.702], [-1.321, 1.372, 10.702], [-3.962, 1.372, 10.702], [-6.603, 1.372, 10.702], [-1.321, 4.117, 10.702], [-2.641, 2.745, 8.804], [-5.283, 2.745, 8.804], [0.0, 0.0, 8.804], [-2.641, 0.0, 8.804], [-5.283, 0.0, 8.804], [0.0, 2.745, 8.804], [-1.321, 1.372, 7.0], [-3.962, 1.372, 7.0], [-6.603, 1.372, 7.0], [-1.321, 4.117, 7.0], [-3.962, 4.117, 7.0], [-6.603, -1.372, 7.0]]}, "structure_after_dft": {"cell_A": [[0.0, 5.49, 0.0], [-7.924, -2.745, 0.0], [0.0, 0.0, 28.717]], "symbols": ["W", "S", "S", "W", "S", "S", "W", "S", "S", "W", "S", "S", "W", "S", "S", "Rh", "Rh", "Rh", "Rh", "Rh", "Rh", "Rh", "Rh", "Rh", "Rh", "Rh", "Rh", "Rh", "Rh", "Rh", "Rh", "Rh", "Rh", "Rh", "Rh", "Rh", "Rh", "Rh", "Rh", "Rh", "Rh", "Rh", "Rh", "Rh", "Rh", "Rh", "Rh", "Rh", "Rh", "Rh", "Rh"], "positions_A": [[-9.69, 0.985, 20.152], [-9.687, 2.815, 21.706], [-9.714, 2.788, 18.546], [-6.519, 0.99, 20.15], [-6.52, 2.818, 21.698], [-6.514, 2.776, 18.512], [-8.106, 3.715, 20.132], [-8.103, 5.545, 21.702], [-8.098, 5.554, 18.591], [-3.35, 0.981, 20.148], [-3.352, 2.812, 21.706], [-3.324, 2.794, 18.562], [-4.933, 3.717, 20.135], [-4.937, 5.547, 21.703], [-4.949, 5.55, 18.584], [0.012, -0.017, 16.336], [-2.622, -0.013, 16.342], [-5.279, -0.012, 16.36], [-0.0, 2.731, 16.364], [-2.656, 2.73, 16.349], [-5.302, 2.727, 16.337], [-6.603, 1.372, 14.488], [-1.321, 4.117, 14.488], [-3.962, 4.117, 14.488], [-6.603, -1.372, 14.488], [-1.321, 1.372, 14.488], [-3.962, 1.372, 14.488], [-5.283, 0.0, 12.616], [-7.924, 0.0, 12.616], [-2.641, 2.745, 12.616], [-5.283, 2.745, 12.616], [-7.924, 2.745, 12.616], [-2.641, 0.0, 12.616], [-3.962, -1.372, 10.711], [-6.603, -1.372, 10.711], [-1.321, 1.372, 10.711], [-3.962, 1.372, 10.711], [-6.603, 1.372, 10.711], [-1.321, 4.117, 10.711], [-2.641, 2.745, 8.819], [-5.283, 2.745, 8.819], [0.0, 0.0, 8.819], [-2.641, 0.0, 8.819], [-5.283, 0.0, 8.819], [0.0, 2.745, 8.819], [-1.321, 1.372, 7.014], [-3.962, 1.372, 7.014], [-6.603, 1.372, 7.014], [-1.321, 4.117, 7.014], [-3.962, 4.117, 7.014], [-6.603, -1.372, 7.014]]}}], "notes_on_the_results": {"notes": ["the sheet is chemically bound, by over 1 J/m², so mixed states may lie in its gap, and the barriers only say where the free sheet's edges would lie"]}, "run_times": ["starting structure from the learned potential PET-MAD, 2 runs (45 to 51 atoms): 28 to 30 s each on 16 vCPUs (Intel Xeon).", "r²SCAN+rVV10 relaxation in our DFT code, 2 runs (45 to 51 atoms): 107 to 225 s each on 16 vCPUs (AMD EPYC, Intel Xeon).", "r²SCAN+rVV10 single point in our DFT code, 2 runs (45 to 51 atoms): 96 to 170 s each on 16 vCPUs (AMD EPYC).", "r²SCAN+rVV10 single points on the whole and its two parts in our DFT code, 2 runs (45 to 51 atoms): 127 to 138 s each on 16 vCPUs (AMD EPYC, Intel Xeon)."]}